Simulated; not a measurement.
{"formula": "Sr2CeTcO6", "space_group": "P2_1/c", "property": "orbital make-up of the electronic states", "method": {"name": "r²SCAN, with Löwdin's projections of the states", "program": "our DFT code", "known_error": "In our tests on 61 crystals, our DFT code and VASP agreed within 0.05 eV on a centre and 1 point on a share nine times in ten, but another choice of orbitals often changes a share by 10 to 60% of itself, and typically moves a centre by 0.1 eV, or by 0.3 for an early metal's d and 0.7 for a metal's p."}, "notes": ["Our DFT code projects the states on free atoms' orbitals, made orthogonal by Löwdin's method, and our own script averages over energy, so counts and shares are approximate.", "A shell's centre is the mean energy of the middle 80% of its filled states, over all its element's atoms, and its marks are the means around their 10% and 90% points. Its count includes its share of the bonds, so a formally empty shell has one too.", "What a shell has below the lowest energy that is counted, as in the 2s bands of N, O and F, is left out, so its count can be short.", "Energies are from the valence-band top, and states are counted down to −12 eV. A shell may have gaps between its marks, so its centre is a mean and needn't be a level. Weight in a distant band can pull a mark far out, and the centre too.", "The shares of the highest filled and the lowest empty state are means over any states that are degenerate with them. Those within 0.3 eV can differ, since a flatter band nearby can outweigh that state.", "The rest of the states lies in shells that aren't named, such as most elements' outer s, or in no orbital, as between the atoms. Most metals' empty p shells aren't projected on, so their neighbours' counts and shares take in part of that weight.", "The empty d shell of Sr is projected on for the shares, and not for the counts.", "The d shells of Sr and Ce are wide enough to take in part of the neighbours' states, so their weight in the filled states can be too high.", "These states are calculated without spin–orbit coupling, which would split Ce 4f.", "The remaining notes are on the crystal's structure and ground state.", "r²SCAN can choose the wrong magnetic order, or give one to a crystal that really has none."], "caution": "The crystal's structure or ground state is in some doubt; see the notes after the results.", "structure": {"cell": {"a": 5.831, "b": 5.897, "c": 10.084, "beta": 124.92}, "sites": [["Sr", "4e", 0.2606, 0.0385, 0.7509], ["Ce", "2a", 0, 0, 0], ["Tc", "2d", 0.5, 0, 0.5], ["O", "4e", 0.1827, 0.0226, 0.2638], ["O", "4e", 0.2679, 0.6997, 0.0426], ["O", "4e", 0.3471, 0.2239, 0.0435]], "relaxed_in": "r²SCAN", "starting_structure": "a calculated one from the Alexandria database"}, "values": {"filled_shells": {"Ce 5d": {"electrons_per_atom": 1.5, "centre_eV": -4.17, "lower_mark_eV": -5.7, "upper_mark_eV": -2.2}, "Ce 4f": {"electrons_per_atom": 1.0, "centre_eV": -2.54, "lower_mark_eV": -4.4, "upper_mark_eV": -0.4}, "Tc 4d": {"electrons_per_atom": 4.7, "centre_eV": -3.48, "lower_mark_eV": -5.7, "upper_mark_eV": -0.3}, "O 2p": {"electrons_per_atom": 4.9, "centre_eV": -3.42, "lower_mark_eV": -5.3, "upper_mark_eV": -2.0}}, "shares_within_0.3_eV_of_the_valence_band_top_percent": {"Tc 4d": 54, "O 2p": 35, "Ce 4f": 6, "Sr 4d": 2, "Ce 5d": 1, "the rest": 2}, "shares_within_0.3_eV_of_the_conduction_band_bottom_percent": {"Ce 4f": 93, "Tc 4d": 4, "O 2p": 2}, "shares_of_the_highest_filled_state_percent": {"Tc 4d": 55, "O 2p": 41, "Sr 4d": 2, "Ce 5d": 1, "the rest": 1}, "shares_of_the_lowest_empty_state_percent": {"Ce 4f": 98, "Sr 4d": 1, "Tc 4d": 1}}, "ground_state": {"method": "r²SCAN", "program": "our DFT code", "energy_above_hull_meV_per_atom": 34, "magnetic_order": "antiferromagnetic"}, "notes_on_the_results": {"notes": ["The remaining notes are on the crystal's structure and ground state.", "Without a U, the gap in r²SCAN of a compound with moments on an open d shell can be several times too narrow."]}, "run_times": {"this_property": ["Our DFT code, r²SCAN single point with density of states, 2 runs (20 atoms, 100 k-points, 700-point k-mesh for the density of states, spin-polarised): 4.0 to 4.9 min each on 16 vCPUs (Intel Xeon).", "Of these, the runs added for the analysis of the shells (methods run: r²SCAN) used 79 vCPU-minutes.", "Of these, the runs added for the analysis of the band edges (methods run: r²SCAN) used 64 vCPU-minutes.", "A calculation may also rest on runs that weren't added for it."]}}